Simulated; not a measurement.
{"formula": "PdPt2F9", "space_group": "C2", "property": "dielectric response", "method": {"name": "r²SCAN finite displacements for the vibrations and the Born charges, by forces and Berry phases, and PBEsol+U (U = 3.5 eV on Pd) perturbation theory for the electronic permittivity, at 0 K, in its magnetic order", "program": "dft", "known_error": "In our tests on magnetic insulators, nearly all with a U, PBEsol's electronic permittivity on its own structures was typically 17% above the measured one (17 crystals, whose mean errors ran from 5 to 40%), and in CrN, where it stood in as it does here, both permittivities were about 35% above those of one measured film, but no tested crystal had a moment on a 4d or 5d metal."}, "notes": ["The indices and the reflectance, at normal incidence, hold well below the gap and above the vibrations, and the polarisability is by Clausius and Mossotti's relation. A single permittivity is a mean over directions, and the single index and the reflectance follow from the mean electronic permittivity. The principal indices are listed lowest first, and the birefringence is their spread.", "Tensors have x along a and y in the plane of a and b, and a Born tensor is that of the atom at its site's listed position, with a row for each direction of the field. An element's sites are numbered in the structure's order.", "The listed frequencies are harmonic, at Γ and transverse, with each degenerate set given once. Stability away from Γ wasn't calculated.", "The static permittivity is for a cell that keeps its shape, so it leaves out any part from a piezoelectric strain.", "The values leave out spin–orbit coupling.", "The remaining notes are on the crystal's structure and ground state.", "r²SCAN can choose the wrong magnetic order, or give one to a crystal that really has none."], "caution": "Some of these results are doubtful; see the notes after them.", "structure": {"cell": {"a": 8.876, "b": 4.937, "c": 7.529, "beta": 92.91}, "sites": [["Pd", "2a", 0, 0, 0], ["Pt", "4c", 0.1709, 0.465, 0.6525], ["F", "2b", 0, 0.2999, 0.5], ["F", "4c", 0.0334, 0.6393, 0.8066], ["F", "4c", 0.1651, 0.1158, 0.2007], ["F", "4c", 0.1688, 0.7977, 0.4986], ["F", "4c", 0.1701, 0.1524, 0.8052]], "relaxed_in": "r²SCAN", "starting_structure": "a calculated one, made by putting other elements into a structure from the Materials Project or the Crystallography Open Database and relaxing it with the learned potential PET-OMat"}, "values": {"static_permittivity": 19.0, "electronic_permittivity": 6.6, "ionic_permittivity": 12.4, "refractive_index": 2.57, "principal_refractive_indices": [2.38, 2.544, 2.768], "birefringence": 0.388, "reflectance_below_the_gap": 0.193, "electronic_polarisability_Å3_per_formula_unit": 25.6, "static_permittivity_tensor": [[21.1, 0, -13.2], [0, 9.3, 0], [-13.2, 0, 26.7]], "electronic_permittivity_tensor": [[6.52, 0, 0.24], [0, 5.67, 0], [0.24, 0, 7.61]], "born_charges_e": [{"site": "Pd", "mean": -0.06, "tensor": [[0.57, 0, 1.46], [0, -0.06, 0], [-0.06, 0, -0.69]]}, {"site": "Pt", "mean": 3.22, "tensor": [[3.16, 1.77, 0.06], [-1.23, 3.28, -0.82], [0.22, -0.54, 3.23]]}, {"site": "F1", "mean": -1.83, "tensor": [[-2.83, 0, -1.94], [0, -0.18, 0], [-2.91, 0, -2.49]]}, {"site": "F2", "mean": 0.63, "tensor": [[-0.13, -1.14, -0.99], [-0.22, 0.83, 1.03], [-0.44, 1.69, 1.18]]}, {"site": "F3", "mean": -0.24, "tensor": [[-0.52, 0.73, -0.16], [0.3, -0.24, 0.12], [0.34, 0.21, 0.05]]}, {"site": "F4", "mean": -2.15, "tensor": [[-1.44, -1.38, 1.41], [-1.1, -2.36, 1.85], [1.88, 2.54, -2.66]]}, {"site": "F5", "mean": -0.52, "tensor": [[0.05, -0.06, -0.08], [0.21, -1.38, 0.7], [-0.52, 0.16, -0.22]]}], "infrared_active_frequencies_cm-1": [53, 60, 95, 115, 121, 129, 134, 137, 166, 174, 184, 199, 204, 214, 221, 223, 225, 240, 253, 265, 292, 367, 369, 380, 468, 491, 507, 545, 546, 554, 561, 566, 573], "permittivity_that_each_adds": [6.85, 0.04, 0.01, 0.06, 0.15, 0.19, 0.13, 0.27, 1.41, 0.12, 0.11, 0.01, 0.41, 0.12, 0.01, 0.0, 0.02, 0.07, 0.06, 0.0, 0.07, 0.25, 0.02, 0.0, 0.91, 0.41, 0.4, 0.0, 0.01, 0.05, 0.08, 0.08, 0.1], "other_optical_frequencies_cm-1": [], "highest_polar_longitudinal_frequency_cm-1": 608}, "ground_state": {"method": "r²SCAN", "program": "dft", "energy_above_hull_meV_per_atom": 79, "magnetic_order": "antiferromagnetic", "kind_of_order_is_decided_in_this_method": false}, "notes_on_the_results": {"notes": ["Those differ slightly, which adds to the error of any difference between the runs, and can by itself fail a check.", "Perturbation theory here doesn't take r²SCAN with spin, so the electronic permittivity is PBEsol+U's, on the same structure. HSE06 gave no electronic permittivity. The response to a field didn't converge with the k-points of our usual mesh, and no finer one was run. So PBEsol stood in for HSE06, with a U of 3.5 eV on Pd. In our tests PBEsol+U's value was 8 to 34% above HSE06's in seven magnets, and 81% in one with a narrow gap, so it doesn't compare well with another crystal's in HSE06.", "Of the 12.4 that the ions add to the mean permittivity, 6.85 comes from the vibration at 53 cm⁻¹ (kinetic energy 56% F, 34% Pt and 10% Pd) and 1.41 from that at 166 cm⁻¹ (89% F). The polar vibrations' mean frequency, weighted by what each adds and taken over inverse squares, is 69 cm⁻¹.", "The lowest optical vibration's kinetic energy is 56% F, 34% Pt and 10% Pd, and the highest one's 86% F and 14% Pt.", "With so narrow a gap the electronic permittivity can be far off.", "For comparison, the crystal was relaxed again and calculated wholly in PBEsol, with a U of 3.5 eV on Pd. Its volume there is 0.9% larger. Its gap on the k-mesh is then 1.05 eV. That gives a mean electronic permittivity of 5.17 and a static one of 7.44, with the lowest vibration at 40 cm⁻¹. That relaxation, and any run in PBEsol with phonons or Berry phases, count in this record's times, but not in its values.", "A separate calculation in HSE06, on the structure that is given, and free to go on to a finer k-mesh, gave a mean electronic permittivity of 5.95.", "The remaining notes are on the crystal's structure and ground state.", "The crystal's relaxation began in space group P321 with 12 atoms in the primitive cell, and didn't keep that symmetry.", "The magnetic order is undecided, since the states that were compared may fill their orbitals differently.", "Against the structure on which the magnetic orders were first compared, the lowest one's relaxation strains the crystal by up to 4.7% and shifts atoms by up to 0.24 Å.", "Without a U, the gap in r²SCAN of a compound with moments on an open d shell can be several times too narrow."]}, "run_times": {"this_property": ["r²SCAN finite-difference Γ-point phonons with their ground state (24 atoms, 120 k-points, spin-polarised): 20 min on 16 vCPUs (AMD EPYC).", "r²SCAN single point with Berry-phase polarisation, 37 runs (24 atoms, 320 k-points, spin-polarised): 44 s to 2.9 min each on 16 vCPUs (AMD EPYC), summing to 83 min.", "HSE06 single point (24 atoms, 24 k-points, spin-polarised): 56 s on 16 vCPUs (AMD EPYC).", "HSE06 DFPT permittivity and Born charges with their ground state (24 atoms, 24 k-points, spin-polarised): 82 min on 32 vCPUs (AMD EPYC).", "PBEsol+U single point, 6 runs (24 atoms, spin-polarised): from 11 s (16 k-points, light settings) to 32 s (36 k-points) on 4 vCPUs (AMD EPYC), summing to 1.8 min.", "PBEsol+U single point, 2 runs (24 atoms, 120 k-points, spin-polarised): 19 to 23 s each on 16 vCPUs (AMD EPYC).", "PBEsol+U search for the lowest filling of the orbitals, 3 runs (24 atoms, 9 k-points, spin-polarised, light settings): 8 to 63 s each on 4 vCPUs (AMD EPYC), summing to 82 s.", "PBEsol+U single point with band energies, 4 runs (24 atoms, 120 k-points, spin-polarised): from 23 s (bands at 14 k-points) to 56 s (bands at 113 k-points) on 16 vCPUs (AMD EPYC), summing to 2.5 min.", "PBEsol+U DFPT permittivity and Born charges with their ground state (24 atoms, 120 k-points, further k-points of its own for the field's response, spin-polarised): 94 s on 16 vCPUs (AMD EPYC).", "r²SCAN finite-difference Γ-point phonons with their ground state (24 atoms, 480 k-points, spin-polarised): 4.2 h on 16 vCPUs (AMD EPYC).", "PBEsol+U relaxation (24 atoms, 60 k-points, spin-polarised, 8 steps): 25 s on 16 vCPUs (AMD EPYC).", "PBEsol+U DFPT Γ-point phonons, permittivity and Born charges with their ground state (24 atoms, 64 k-points, further k-points of its own for the field's response, spin-polarised): 2.5 min on 16 vCPUs (AMD EPYC).", "Together these used 140 vCPU-hours."]}}